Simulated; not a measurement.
{"formula": "BaSnS2", "space_group": "Pm", "property": "band gap", "method": {"name": "HSE06, without phonons or spin–orbit coupling, but for the values that name the coupling", "program": "dft", "known_error": "In our tests on 150 semiconductors to which it gave 1 to 4 eV, HSE06 missed the measured gap by 0.3 eV on average, and was up to about 1 eV too narrow in ionic ones."}, "notes": ["HSE06's band edges were sought on its k-mesh, at points where the ground state's bands lie at or near their edges, and where its own levels pointed to a narrower gap. So a place that symmetry doesn't fix is usually taken from those bands, and is only rough.", "The change that spin–orbit coupling makes to the gap is from HSE06 made self-consistent with it.", "In our tests on 16 gaps under 4 eV, HSE06 with the coupling was 0.2 eV narrower than measured on average, and it can be 1 eV narrower in an ionic crystal.", "Coordinates of k are in the reciprocal axes of the conventional cell."], "structure": {"cell": {"a": 4.353, "b": 4.347, "c": 6.107, "beta": 105.54}, "sites": [["Ba", "1a", 0, 0, 0], ["Sn", "1b", 0.3706, 0.5, 0.4716], ["S", "1a", 0.7244, 0, 0.4508], ["S", "1b", 0.4631, 0.5, 0.8879]], "relaxed_in": "r²SCAN+rVV10", "starting_structure": "a calculated one from the Alexandria database"}, "values": {"band_gap_eV": 1.29, "gap_type": "indirect", "valence_top_at": "zone-boundary point k = (0.5, 0, −0.5)", "conduction_bottom_at": "near k = (0.48, 0, −0.36)", "least_direct_gap_eV": 1.32, "least_direct_gap_at": "near k = (0.49, 0, −0.4)", "band_gap_with_spin_orbit_eV": 1.24, "gap_type_with_spin_orbit": "indirect, but nearly direct", "least_direct_gap_with_spin_orbit_eV": 1.26}, "measured": ["Measured on BaSnS2 (monoclinic, P21/c): band gap 2.4 eV."], "ground_state": {"method": "r²SCAN+rVV10", "program": "dft", "energy_above_hull_meV_per_atom": 8, "band_gap_eV": 1.02, "band_gap_with_spin_orbit_eV": 0.97, "magnetic_order": "none"}, "notes_on_the_results": {"notes": ["At their nearest, the two edges' k-points lie 0.14 Å⁻¹ apart.", "The remaining notes are on the crystal's structure and ground state.", "The crystal lies 8 meV per atom above another structure of this formula, a measured one (COD 2106986) in space group P2_1/c."]}, "run_times": {"this_property": ["HSE06 single point with band energies, 2 runs (4 atoms): 6 s (36 k-points, bands at 3 k-points) and 10 s (144 k-points, bands at 5 k-points) on 16 vCPUs (AMD EPYC).", "HSE06+SOC single point with band energies (4 atoms, 36 k-points, bands at 3 k-points): 24 s on 16 vCPUs (AMD EPYC).", "Together these used 11 vCPU-minutes."]}}